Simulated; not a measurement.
{"formula": "Na4CmO4", "space_group": "C2/m", "property": "relaxed structure and formation energy", "method": {"name": "r²SCAN", "program": "dft", "known_error": "On compounds of Pa to Cm in our tests, with or without rVV10, it missed over 50 measured formation enthalpies by 0.07 to 0.08 eV per atom and 147 volumes by 2.2% on average."}, "notes": ["DFT took every step of the relaxation. No distortion of lower symmetry was looked for, except any that an order of spins or orbitals brings, so the crystal may be unstable against one.", "The values with spin–orbit coupling rest on a further run, with no atom moved and the spins started along c. All the others leave it out. With Pa to Cm we haven't tested the coupling's effect on the formation energy against measurement, and it can differ much between functionals and between programs.", "The hull is built from a list of measured and predicted phases of these elements, in the same method. Most of those were relaxed by a learned potential and then loosely by DFT, which in a few left the potential's cell as it was.", "In our tests the cohesive energies of Th to Cm missed by up to 1 eV per atom.", "The density takes Cm's mass number as 247.", "A label such as Na1 counts that element's sites, in the structure's order.", "The formation energy is relative to bcc Na, antiferromagnetic distorted double hcp Cm and O₂ molecules.", "Our list of phases has no other structure of this formula, so none was compared.", "Nearly all the compounds of Cm from which the hull is built are copies of like elements' compounds, so a missing competing phase is likelier than usual.", "A partly filled 5f shell has several states in r²SCAN, and a calculation can end in one that is up to 0.1 eV per atom above the lowest, with another gap and another ranking of the magnetic orders.", "The moments on curium are the spins alone, without the orbital moment, which opposes the spin and is usually as large or larger. The real moments on curium, and their order, may be quite different, or they may vanish.", "Curium has no stable isotope, so this crystal is radioactive.", "r²SCAN can choose the wrong magnetic order, or give one to a crystal that really has none."], "values": {"formation_energy_eV_per_atom": -2.002, "energy_above_hull_meV_per_atom": 22, "cohesive_energy_eV_per_atom": 4.16, "band_gap_eV": 0.59, "gap_is_direct": false, "least_direct_gap_eV": 0.64, "density_g_per_cm3": 4.96, "volume_Å3_per_atom": 15.0, "magnetic_order": "antiferromagnetic", "kind_of_order_is_decided_in_this_method": true, "net_moment_μB_per_formula_unit": 0.0, "formation_energy_with_spin_orbit_eV_per_atom": -2.025, "band_gap_with_spin_orbit_eV": 0.59, "dimensions_of_bonding": 3, "is_polar": false, "nearest_neighbours_Å": {"Cm–O": 2.13, "Na–O": 2.26}, "neighbours": {"Na1": "5 O (1 at 2.34, 2 at 2.45 and 2 at 2.47 Å) [NaO₅ square pyramid]", "Na2": "4 O (1 at 2.26, 1 at 2.29 and 2 at 2.32 Å) [NaO₄, with angles of 87, 98, 102 and 166°]", "Cm": "6 O (2 at 2.13 and 4 at 2.36 Å) [CmO₆ octahedron, uneven bonds, angles 85 to 95°]", "O1": "1 Cm at 2.13 Å and 5 Na (1 at 2.29, 2 at 2.32 and 2 at 2.45 Å)", "O2": "4 Na (1 at 2.26, 1 at 2.34 and 2 at 2.47 Å) and 2 Cm at 2.36 Å"}, "shortest_distances_of_other_pairs_Å": {"Na–Na": 2.91, "Na–Cm": 3.25, "Cm–Cm": 3.48}, "lowest_mixture_of_other_formulas": [{"formula": "Na5CmO5", "space_group": "C2/m", "share_of_atoms": 0.611, "formation_energy_eV_per_atom": -1.922, "structure_is_by_analogy": true}, {"formula": "NaCmO2", "space_group": "I4_1/amd", "share_of_atoms": 0.222, "formation_energy_eV_per_atom": -2.804, "structure_is_by_analogy": true}, {"formula": "Na2O", "space_group": "Fm-3m", "share_of_atoms": 0.167, "formation_energy_eV_per_atom": -1.356, "structure_is_from": "the Materials Project"}], "energy_above_that_mixture_meV_per_atom": 22}, "structure": {"cell": {"a": 11.438, "b": 3.483, "c": 7.981, "beta": 121.9}, "sites": [["Na", "4i", 0.2059, 0, 0.8256], ["Na", "4i", 0.3698, 0, 0.5969], ["Cm", "2a", 0, 0, 0], ["O", "4i", 0.1918, 0, 0.2738], ["O", "4i", 0.4232, 0, 0.1182]], "relaxed_in": "r²SCAN", "before_relaxation": {"source": "a guess, made by putting other elements into another crystal's structure, with its cell estimated from like compounds, by learned potentials and a fit to DFT's volumes", "space_group": "C2/m", "cell": {"a": 11.259, "b": 3.468, "c": 8.088, "beta": 122.21}, "sites": [["Na", "4i", 0.2036, 0, 0.8191], ["Na", "4i", 0.3631, 0, 0.6033], ["Cm", "2a", 0, 0, 0], ["O", "4i", 0.2013, 0, 0.2782], ["O", "4i", 0.4252, 0, 0.1094]]}}, "notes_on_the_results": {"notes": ["Through its 5 O, Na1 shares edges with 5 Na and 3 Cm, and corners with 7 Na (Na–O–Na 94 to 179°) and 2 Cm. Through its 4 O, Na2 shares edges with 3 Na and 2 Cm, and corners with 9 Na (Na–O–Na 94 to 179°) and 1 Cm. Through its 6 O, Cm shares edges with 10 Na and 2 Cm, and corners with 6 Na.", "The relaxed crystal is itself among the listed phases, one built by analogy with a form of Na₄CeO₄.", "Its gap is called direct or indirect in the zone of the magnetic cell, which is twice as large as the crystal's primitive cell and folds its bands. r²SCAN puts the filled 5f levels of curium too high and the empty ones too low, so the real gap may be much wider than r²SCAN's, as it was by 1.5 to 2 eV in our tests of three dioxides.", "Spin–orbit coupling changes the gap by at most a third, and on average narrows the direct gaps by under a third of the least one, so the bands are taken not to be inverted by it."]}, "run_times": {"relaxation_and_ground_state": ["r²SCAN single point, 8 runs (9 atoms, spin-polarised): from 19 s (120 k-points, light settings) to 37 s (128 k-points, light settings) on 4 vCPUs (Intel Xeon), summing to 3.7 min.", "r²SCAN single point, 9 runs (spin-polarised): from 5 s (18 atoms, 60 k-points, light settings) to 36 s (18 atoms, 144 k-points) on 16 vCPUs, summing to 2.5 min.", "r²SCAN relaxation (9 atoms, 300 k-points, spin-polarised, 8 steps): 60 s on 16 vCPUs (AMD EPYC).", "r²SCAN single point with band energies, 4 runs (18 atoms, spin-polarised): from 18 s (60 k-points, bands at 14 k-points) to 43 s (144 k-points, bands at 15 k-points) on 16 vCPUs, summing to 2.3 min.", "r²SCAN+SOC single point with band energies, 2 runs (18 atoms, 60 k-points): 2.3 min (bands at 14 k-points) and 20 min (with a search for the band edges over many further k-points) on 16 vCPUs (Intel Xeon).", "Together these used 7.9 vCPU-hours."]}}